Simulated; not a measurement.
{"formula": "CaHfZrIr2", "space_group": "I-4m2", "property": "electric field gradients and quadrupole couplings", "method": {"name": "r²SCAN", "program": "dft", "known_error": "These runs use's own PAW data, which differ from the ground state's."}, "notes": ["The gradients are for atoms at rest. Vzz is the tensor's principal value of largest size. A coupling is the size of eQVzz/h, for the isotope's tabulated quadrupole moment Q (Stone, IAEA, INDC(NDS)-0833, 2021).", "Spin–orbit coupling is left out, which can move the gradients at and beside Hf and Ir. In our tests it moved some heavy elements' by next to nothing, and Bi's in Bi₂Se₃ by over half."], "caution": "Some of these results are doubtful; see the notes after them.", "values": {"sites": {"Ca": {"Vzz_1e21_V_per_m2": 1.48, "asymmetry": 0.0, "isotope": "43Ca", "quadrupole_coupling_size_MHz": 1.46, "highest_NQR_line_MHz": 0.313}, "Hf": {"Vzz_1e21_V_per_m2": 17.5, "asymmetry": 0.0, "isotope": "177Hf", "quadrupole_coupling_size_MHz": 1424, "highest_NQR_line_MHz": 305}, "Zr": {"Vzz_1e21_V_per_m2": 7.57, "asymmetry": 0.0, "isotope": "91Zr", "quadrupole_coupling_size_MHz": 32.2, "highest_NQR_line_MHz": 9.67}, "Ir": {"Vzz_1e21_V_per_m2": -26.2, "asymmetry": 0.11, "Vzz_axis": "along c (towards a neighbouring Ir)", "isotope": "191Ir", "quadrupole_coupling_size_MHz": 516, "highest_NQR_line_MHz": 259}}}, "structure": {"cell": {"a": 4.478, "c": 11.058}, "sites": [["Ca", "2a", 0, 0, 0], ["Hf", "2c", 0, 0.5, 0.25], ["Zr", "2d", 0, 0.5, 0.75], ["Ir", "4e", 0, 0, 0.3838]], "relaxed_in": "r²SCAN", "starting_structure": "a calculated one from the Alexandria database"}, "ground_state": {"method": "r²SCAN", "program": "dft", "energy_above_hull_meV_per_atom": 26, "magnetic_order": "none"}, "notes_on_the_results": {"notes": ["By Löwdin's projections in the DFT code, Ir's d orbitals hold 8.04 electrons, and dxy + dx²−y² − (dxz + dyz)/2 − dz² is +0.07, with z along the axis of Vzz. These counts move charge from anions to cations, so they compare only between sites with like neighbours, and to about 0.03 electron. A positive imbalance makes Vzz more positive, but uneven p orbitals, which aren't counted, often outweigh it.", "The gradient at Ir is less sure than the known error says.", "At Ca, Hf and Zr, a coarser mesh of k-points may change the gradient by up to a quarter, or by 0.04 × 10²¹ V/m² where it is small."]}, "run_times": {"this_property": ["r²SCAN single point with electric field gradients (5 atoms, 3,888 k-points): 60 s on 4 vCPUs (Intel Xeon).", "r²SCAN single point with electric field gradients on a coarser k-mesh as a check (5 atoms, 1,600 k-points): 56 s on 4 vCPUs (Intel Xeon).", "r²SCAN single point (5 atoms, 864 k-points): 30 s on 4 vCPUs (AMD EPYC).", "Together these used 9.7 vCPU-minutes."]}}